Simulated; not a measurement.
{"formula": "ZnFe2O4", "space_group": "Fd-3m", "property": "the optical frequencies, with the atoms that move in each", "method": {"name": "lattice dynamics at Γ, starting from the crystal as relaxed in LDA", "program": "our DFT code", "run_in": "LDA", "as_run": ["Our DFT code calculated the vibrations at Γ by perturbation theory in LDA, for the relaxed crystal, in its magnetic order."], "in_general": "The harmonic frequencies at the zone centre of the primitive cell are calculated in the ground state's own method and magnetic order, for a metal or an insulator. They leave out the longitudinal shift, anharmonicity and the rest of the zone, so they can't show that a crystal is stable. Against 15 or more crystals' measurements, r²SCAN's and HSE06's highest frequency was typically 2 or 3% off, more if soft. Our DFT code gives the force constants, or VASP the forces on displaced atoms, from which our own scripts take them. The scripts impose the crystal's symmetry and the acoustic sum rule, and find the modes.", "caveats": ["The ground state's runs didn't search the filling of the open d or f shell, so a state of lower energy, perhaps with a gap, may have been missed."]}, "notes": ["Our DFT code calculated the vibrations at Γ by perturbation theory in LDA, for the relaxed crystal, in its magnetic order."], "values": {"lowest_optical_vibration_at_Γ_in_cm⁻¹": 49, "highest_vibration_at_Γ_without_the_longitudinal_shift_in_cm⁻¹": 711}, "structure": {"origin_choice": 2, "cell": {"a": 7.976}, "sites": [["Zn", "8a", 0.125, 0.125, 0.125], ["Fe", "16d", 0.5, 0.5, 0.5], ["O", "32e", 0.263, 0.263, 0.263]], "relaxed_in": "LDA", "starting_structure": "a measured one from the Crystallography Open Database"}, "notes_on_the_results": {"notes": ["Optical vibrations at Γ in cm⁻¹, each with the element that has the largest share of its kinetic energy: 49 (×3, 51% Fe), 185 (×3, 94% Zn), 227 (×3, 77% Fe), 271 (85% Fe), 289 (×2, 87% Fe), 297 (×3, 49% Fe), 418 (×3, 100% O), 439 (×2, 100% O), 486 (×3, 77% O), 499 (×3, 98% O), 501 (×2, 87% O), 541 (×3, 63% O), 617 (×3, 96% O), 663 (×3, 82% O), 669 (85% O), 711 (100% O).", "Each element's frequency in cm⁻¹, if one of its atoms moved in every primitive cell, all in step, with the other atoms held, as a root mean square over sites and directions: Zn 226, Fe 329 and O 513. The root mean square of all the frequencies at Γ, with the three acoustic ones as zero, is 435 cm⁻¹."]}, "run_times": {"this_calculation": ["Our DFT code, LDA DFPT Γ-point phonons with their ground state (14 atoms, 9×9×9 k-mesh, spin-polarised): 3.7 min on 16 vCPUs (AMD EPYC)."]}}